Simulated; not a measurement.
{"formula": "Ba4Ag", "space_group": "P4/nbm", "property": "electric field gradients and quadrupole couplings", "method": {"name": "r²SCAN", "program": "dft", "known_error": "These runs use the DFT code's usual PAW data, as the ground state did."}, "notes": ["The gradients are for atoms at rest. Vzz is the tensor's principal value of largest size. A coupling is the size of eQVzz/h, for the isotope's tabulated quadrupole moment Q (Stone, IAEA, INDC(NDS)-0833, 2021).", "The gradients are those of the magnetic state, whose order, uneven filling of the orbitals or slight distortion can give a site a gradient or an asymmetry that the structure's symmetry forbids. Where it makes a site's atoms differ, the largest is given. An NQR line leaves out the hyperfine field of that order, which would split it."], "caution": "Some of these results are doubtful; see the notes after them.", "structure": {"origin_choice": 2, "cell": {"a": 8.4, "c": 7.662}, "sites": [["Ba", "8m", 0.0713, 0.9287, 0.2439], ["Ag", "2a", 0.25, 0.25, 0]], "relaxed_in": "r²SCAN", "starting_structure": "a calculated one, made by putting other elements into a structure from the Materials Project or the Crystallography Open Database and relaxing it with the learned potential PET-OMat"}, "values": {"sites": {"Ba": {"Vzz_1e21_V_per_m2": 3.28, "asymmetry": 0.89, "Vzz_axis": "at 82° to its shortest bond (to Ag)", "isotope": "137Ba", "quadrupole_coupling_size_MHz": 18.7, "highest_NQR_line_MHz": 10.5}, "Ag": {"Vzz_1e21_V_per_m2": -2.22, "asymmetry": 0.01}}}, "ground_state": {"method": "r²SCAN", "program": "dft", "energy_above_hull_meV_per_atom": null, "magnetic_order": "antiferromagnetic"}, "notes_on_the_results": {"notes": ["At Ag, a coarser mesh of k-points may change the gradient by up to a quarter, or by 0.04 × 10²¹ V/m² where it is small.", "Where the asymmetry is near 1, Vzz's sign and axis say little.", "The remaining notes are on the crystal's structure and ground state.", "Only some starts reach its moments, and DFT often gives such a metal moments that the real one lacks, so this one's may not be real.", "In its magnetic order, a distortion strains the crystal by up to 1.5% and shifts atoms by up to 0.09 Å, which is averaged out in the structure that is given.", "We don't give the energy above the hull, which is in doubt."]}, "run_times": {"this_property": ["r²SCAN single point with electric field gradients (10 atoms, 700 k-points, spin-polarised): 9.9 min on 16 vCPUs (Intel Xeon).", "r²SCAN single point with electric field gradients on a coarser k-mesh as a check (10 atoms, 360 k-points, spin-polarised): 9.3 min on 16 vCPUs (Intel Xeon).", "Together these used 5.1 vCPU-hours."]}}